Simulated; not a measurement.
{"formula": "SrMg2RuGa", "space_group": "P4/mmm", "property": "relaxed structure and formation energy", "method": {"name": "r²SCAN", "program": "dft", "known_error": "On alloys and other crystals with few anions or none in our tests, it missed measured formation enthalpies by 0.05 eV per atom and volumes by 1.5% on average. Its competing phases and elements may have used any of our builds. Put on one zero, their energies agreed within 0.13 meV per atom in nine of ten, but about one magnetic run in fifty ended in another state."}, "notes": ["A learned potential took the relaxation's first steps, and DFT finished it. No distortion of lower symmetry was looked for, except any that an order of spins or orbitals brings, so the crystal may be unstable against one.", "The hull is built from a list of measured and predicted phases of these elements, in the same method. Most of those were relaxed by a learned potential and then loosely by DFT, which in a few left the potential's cell as it was.", "In our tests the cohesive energies of 22 transition metals missed by 0.4 eV per atom on average, and a compound carries its elements' errors in proportion.", "The states at the Fermi level are averaged over about 0.1 eV.", "Our list of phases has no other structure of this formula, so none was compared."], "structure": {"cell": {"a": 4.992, "c": 4.849}, "sites": [["Sr", "1a", 0, 0, 0], ["Mg", "2e", 0, 0.5, 0.5], ["Ru", "1d", 0.5, 0.5, 0.5], ["Ga", "1c", 0.5, 0.5, 0]], "relaxed_in": "r²SCAN", "before_relaxation": {"source": "a calculated one from the Alexandria database", "space_group": "P4/mmm", "cell": {"a": 5.031, "c": 4.881}, "sites": [["Sr", "1a", 0, 0, 0], ["Mg", "2e", 0, 0.5, 0.5], ["Ru", "1d", 0.5, 0.5, 0.5], ["Ga", "1c", 0.5, 0.5, 0]]}}, "values": {"formation_energy_eV_per_atom": -0.204, "energy_above_hull_meV_per_atom": 80, "cohesive_energy_eV_per_atom": 3.07, "band_gap_eV": 0.0, "states_at_fermi_level_per_eV_per_atom": 0.32, "unenhanced_sommerfeld_coefficient_mJ_per_K2_per_mol_of_atoms": 0.75, "density_g_per_cm3": 4.22, "volume_Å3_per_atom": 24.16, "magnetic_order": "none", "dimensions_of_bonding": 3, "is_polar": false, "nearest_neighbours_Å": {"Ru–Ga": 2.42, "Mg–Ru": 2.5, "Sr–Mg": 3.48}, "neighbours": {"Sr": "8 Mg at 3.48 Å and 4 Ga at 3.53 Å [cuboctahedron]", "Mg": "2 Ru at 2.50 Å (180° apart), 4 Sr at 3.48 Å and 4 Ga at 3.48 Å", "Ru": "2 Ga at 2.42 Å and 4 Mg at 2.50 Å", "Ga": "2 Ru at 2.42 Å (180° apart), 8 Mg at 3.48 Å and 4 Sr at 3.53 Å"}, "shortest_distances_of_other_pairs_Å": {"Mg–Mg": 3.53}, "lowest_mixture_of_other_formulas": [{"formula": "Mg3Ru2", "space_group": "P4_132", "share_of_atoms": 0.5, "formation_energy_eV_per_atom": -0.138, "structure_is_from": "the Materials Project"}, {"formula": "SrMgGa", "space_group": "P4/nmm", "share_of_atoms": 0.3, "formation_energy_eV_per_atom": -0.382, "structure_is_from": "Alexandria"}, {"formula": "Sr8Ga7", "space_group": "P2_13", "share_of_atoms": 0.167, "formation_energy_eV_per_atom": -0.481, "structure_is_from": "the Materials Project"}, {"formula": "SrGa2", "space_group": "P6/mmm", "share_of_atoms": 0.033, "formation_energy_eV_per_atom": -0.602, "structure_is_from": "the Materials Project"}], "energy_above_that_mixture_meV_per_atom": 80}, "notes_on_the_results": {"notes": ["The formation energy is relative to fcc Sr (ferromagnetic in r²SCAN, unlike the real metal; the moments lower that metal by about 8 meV per Sr atom), hcp Mg, hcp Ru and α-Ga.", "No moments survive from a start with parallel spins."]}, "run_times": {"relaxation_and_ground_state": ["The learned potential PET-MAD, first guess at the structure, which DFT may not use (5 atoms): 9 s on 4 vCPUs (Intel Xeon).", "r²SCAN single point, 4 runs (5 atoms): from 8 s (250 k-points, light settings) to 12 s (250 k-points, spin-polarised, light settings) on 4 vCPUs (Intel Xeon), summing to 40 s.", "r²SCAN relaxation (5 atoms, 320 k-points, 5 steps): 16 s on 4 vCPUs (Intel Xeon).", "r²SCAN single point with band energies (5 atoms, 360 k-points, bands at 186 k-points): 19 s on 4 vCPUs (Intel Xeon).", "Together these used 5.6 vCPU-minutes."]}}